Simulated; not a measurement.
{"formula": "AcTc2O8I", "space_group": "P-3m1", "property": "refractive index and optical absorption", "method": {"name": "r²SCAN with spin–orbit coupling, by independent particles, with the shift that would give HSE06's gap without the coupling, and without excitons, local fields or phonons", "program": "dft", "known_error": "In our tests it missed 15 measured gaps of compounds of Tl, Pb or Bi by 0.4 eV on average, mostly too low, and eight refractive indices were 4% too high."}, "notes": ["Each transition is smeared by 0.1 eV, which limits how well an onset is placed.", "The onsets share the error of HSE06's gap. In our tests on 25 oxides of early transition metals to which it gave 2 to 4 eV, HSE06 missed the measured gap, mostly an edge of absorption, by 0.4 eV on average, and was usually too wide.", "The remaining notes are on the crystal's structure and ground state.", "The gap in r²SCAN is typically 20 to 30% too narrow, by our tests.", "With spin–orbit coupling a gap in r²SCAN is usually too narrow, so it needn't be nearer the real one than the gap without."], "caution": "Some of these results are doubtful; see the notes after them.", "structure": {"cell": {"a": 7.048, "c": 6.689}, "sites": [["Ac", "1a", 0, 0, 0], ["Tc", "2d", "1/3", "2/3", 0.2085], ["O", "2d", "1/3", "2/3", 0.4594], ["O", "6i", 0.2001, 0.7999, 0.1229], ["I", "1b", 0, 0, 0.5]], "relaxed_in": "r²SCAN", "starting_structure": "a calculated one from the Alexandria database"}, "values": {"refractive_index_at_long_wavelengths": 1.99, "electronic_permittivity": 3.94, "refractive_index_at_589_nm": 2.32, "refractive_index_at_589_nm_by_polarisation": {"across c": 2.34, "along c": 2.3}, "birefringence_at_long_wavelengths": 0.047, "birefringence_at_589_nm": 0.043, "abbe_number": null, "onset_of_direct_absorption_at_1_per_μm_eV": 2.07, "onset_above_band_gap_eV": 0.06, "onset_of_direct_absorption_at_10_per_μm_eV": 2.3, "direct_absorption_at_589_nm_per_μm": 1.6, "efficiency_of_an_ideal_solar_cell_0.5_μm_thick_by_direct_absorption_percent": 20.1}, "ground_state": {"method": "r²SCAN", "program": "dft", "energy_above_hull_meV_per_atom": 0, "magnetic_order": "none"}, "notes_on_the_results": {"notes": ["Every transition is moved up by 0.58 eV, which without the coupling would make the least direct gap 2.35 eV, as in HSE06. The coupling narrows r²SCAN's least direct gap by 0.29 eV, to 1.48 eV, which the shift makes 2.06 eV. It narrows r²SCAN's band gap by 0.29 eV, and the same change turns the 2.29 eV in HSE06 into 2.00 eV.", "The absorption at 589 nm is rough: near that height above the edge, a sum on this k-mesh without the coupling is up to 30% off the converged absorption. The absorption that is given below without the coupling is the converged one.", "The polarisations' onsets lie close together: their spread, from where one reaches 1 per μm to where all do, is 0.06 eV.", "Up to 9 eV, the mean ε₂, smoothed by 0.1 eV, has 5 peaks, of which the lowest in energy and the most prominent are 1.8 at 2.4 eV, 6.8 at 5.1 eV, 4.7 at 7.4 eV and 4.2 at 8.4 eV.", "Light of 589 nm lies above the direct gap, so the index there is the real part of a complex one, which we haven't tested and which can change fast with the wavelength. The mean index doesn't rise from 656 nm to 486, where it is 2.17 and 2.04, so it has no Abbe number.", "Sunlight (AM1.5G) offers 14.5 mA/cm² above the band gap of 2.00 eV, of which a film 500 nm thick on a mirror, with no reflection at its front, absorbs 12.8 by direct transitions. With only the radiative loss of a perfect absorber with that gap, a film's efficiency would be 20.1%.", "Without the coupling, by the same functional and shift, absorption would reach 1 per μm at 2.35 eV, which is 0.06 eV above its band gap of 2.29 eV; the index at 589 nm would be 2.18; a film's efficiency would be 14.7%."]}, "run_times": {"this_property": ["r²SCAN single point (12 atoms, 48 k-points): 21 s on 4 vCPUs (Intel Xeon).", "HSE06 single point with band energies (12 atoms, 48 k-points, bands at 1 k-point): 26 s on 32 vCPUs (Intel Xeon).", "r²SCAN+SOC single point with band energies (12 atoms, 48 k-points, with a search for the band edges over many further k-points): 1.7 min on 16 vCPUs (AMD EPYC).", "r²SCAN+SOC single point with independent-particle optics (12 atoms, 4×4×4 k-mesh, 16×16×16 k-mesh for the optics, 152 empty bands): 30 min on 32 vCPUs (Intel Xeon).", "r²SCAN single point with independent-particle optics (12 atoms, 4×4×4 k-mesh, 16×16×16 k-mesh for the optics, 76 empty bands): 3.5 min on 16 vCPUs (Intel Xeon).", "r²SCAN single point with independent-particle optics (12 atoms, 80 k-points, 76 empty bands, k·p interpolation between the k-points): 9.6 min on 4 vCPUs (Intel Xeon).", "Together these used 18 vCPU-hours."]}}